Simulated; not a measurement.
{"formula": "Mg2Ir5AlSi2", "space_group": "P4/mbm", "property": "optical response and colour of a metal", "method": {"name": "r²SCAN", "program": "dft", "known_error": "In our tests on 21 metals, its reflectance near 633 nm missed the measured one by 4 percentage points in the median, but by 19 to 28 in copper, TiN and AuAl₂, and in an earlier test by 38 in VN."}, "notes": ["The spectrum is that of independent particles, without local fields or spin–orbit coupling. The free electrons' damping isn't calculated, but taken as 0.1 eV. The transitions between bands are smeared by 0.1 eV, and their lifetimes, which would smooth peaks and dips, are left out.", "A reflectance is a flat surface's at normal incidence, and the colour is that of its mirror reflection in daylight. They and ε are means over polarisations. The film is free-standing and has that mean ε, and the sunlight is AM1.5G. The sphere is far smaller than the wavelength, and a value for a range is a mean over photon energy.", "The lowest plasmon is taken as the first energy at which ε₁ rises through zero with an ε₂ under 2, or under 5 if that zero is sharp. The strongest peak of energy loss can lie far higher. Over 8 eV ε₁ often grazes zero, so the plasmon can be many eV wide, and another zero could have counted. Its energy hasn't been tested against measurement."], "values": {"unscreened_plasma_energy_of_free_electrons_eV": 3.71, "least_unscreened_plasma_energy_over_polarisations_eV": 2.74, "polarisation_of_plasmon_and_onset": "along c", "lowest_plasmon_eV": 21.24, "interband_onset_eV": null, "reflectance_percent": {"450 nm": 43, "550 nm": 53, "633 nm": 55, "650 nm": 56}, "permittivity_at_633_nm": {"ε1": -0.58, "ε2": 13}, "interband_ε2": {"0.5 eV": 67, "0.75 eV": 52, "1 eV": 38, "1.25 eV": 22, "1.5 eV": 16, "2 eV": 13, "3 eV": 11, "5 eV": 6.9}, "plasmonic_quality_−ε1/ε2_at_633_nm": 0.04, "colour_CIELAB": {"L*": 78, "a*": -1, "b*": 10, "C*": 10}, "sunlight_absorbed_by_an_opaque_piece_percent": 43, "daylight_through_a_10_nm_film_percent": 35, "width_of_hyperbolic_range_eV": 0.0, "absorption_of_a_small_sphere_in_water_um2_per_um3": {"400 to 700 nm": 20, "700 to 1350 nm": 5.5}, "mean_interband_ε2_from_800_to_2500_nm": 36}, "structure": {"cell": {"a": 9.529, "c": 3.239}, "sites": [["Mg", "4g", 0.1716, 0.6716, 0], ["Ir", "2c", 0, 0.5, 0.5], ["Ir", "8j", 0.072, 0.2029, 0.5], ["Al", "2a", 0, 0, 0], ["Si", "4g", 0.3703, 0.8703, 0]], "relaxed_in": "r²SCAN", "starting_structure": "a calculated one from the Alexandria database"}, "ground_state": {"method": "r²SCAN", "program": "dft", "energy_above_hull_meV_per_atom": 80, "magnetic_order": "none"}, "notes_on_the_results": {"notes": ["The free electrons' plasma energy is 3.71 eV (2.7 across c and 5.1 along c). The plasmon is given for light polarised along c, where the crystal conducts best. That polarisation's ε₁ first rises through zero at 3.02 eV, but with an ε₂ of 5.0 that is too damped to count as a plasmon. The lowest zero that is sharp, or has little loss, is the plasmon at 21.24 eV.", "For light polarised along c, the ε₂ of the transitions between bands is already over 1 at 0.3 eV, the lowest energy that is looked at, so no onset is given. A clear window, in which it stays under 1 just above the plasmon, is looked for only where the plasmon lies under 5 eV.", "At 633 nm, by axis, ε is 6.6 + 15i across c and −15 + 9.4i along c. Depending on the polarisation, it reflects 44% across c and 78% along c, a contrast of 34 points.", "Between 0.5 and 5 eV, a small sphere of it in water absorbs with its most prominent peak at 2.69 eV, where its cross-section for each volume is 29 μm² per μm³ and ε is −2.9 + 5.2i for the polarisation that absorbs most. By 5 eV that cross-section has risen further, to 48. The sphere's plasmon needs ε₁ near −3.5 and a small ε₂.", "From 1.16 eV to 3.02 eV, ε₁ is negative for one polarisation and positive for another, and that is the widest of several such stretches. But to count as hyperbolic it has to be larger in size than ε₂ in both, and no such range is 0.05 eV wide. Within that stretch it comes nearest at 1.80 eV, where ε is 6.6 + 15i across c and −19 + 11i along c."]}, "run_times": {"this_property": ["r²SCAN single point with independent-particle optics (20 atoms, 224 k-points, 112-point k-mesh for the optics, 260 bands, k·p interpolation between the k-points): 5.6 min on 4 vCPUs (Intel Xeon)."]}}